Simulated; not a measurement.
{"formula": "Mg2Cu3Ge", "space_group": "R-3m", "property": "optical response and colour of a metal", "method": {"name": "r²SCAN", "program": "dft", "known_error": "In our tests on 21 metals, its reflectance near 633 nm missed the measured one by 4 percentage points in the median, but by 19 to 28 in copper, TiN and AuAl₂, and in an earlier test by 38 in VN."}, "notes": ["The spectrum is that of independent particles, without local fields or spin–orbit coupling. The free electrons' damping isn't calculated, but taken as 0.1 eV. The transitions between bands are smeared by 0.1 eV, and their lifetimes, which would smooth peaks and dips, are left out.", "A reflectance is a flat surface's at normal incidence, and the colour is that of its mirror reflection in daylight. They and ε are means over polarisations. The film is free-standing and has that mean ε, and the sunlight is AM1.5G. The sphere is far smaller than the wavelength, and a value for a range is a mean over photon energy.", "r²SCAN puts the filled d bands of Cu too high, so any transitions from them begin too low, in a true metal by some tenths of an eV.", "The lowest plasmon is taken as the first energy at which ε₁ rises through zero with an ε₂ under 2, or under 5 if that zero is sharp. The strongest peak of energy loss can lie far higher. Over 8 eV ε₁ often grazes zero, so the plasmon can be many eV wide, and another zero could have counted. Its energy hasn't been tested against measurement."], "caution": "The crystal's structure or ground state is in some doubt; see the notes after the results.", "structure": {"cell": {"a": 5.013, "c": 12.019}, "sites": [["Mg", "6c", 0, 0, 0.376], ["Cu", "9d", 0.5, 0, 0.5], ["Ge", "3a", 0, 0, 0]], "relaxed_in": "r²SCAN", "starting_structure": "a calculated one from the Alexandria database"}, "values": {"unscreened_plasma_energy_of_free_electrons_eV": 6.1, "least_unscreened_plasma_energy_over_polarisations_eV": 5.99, "polarisation_of_plasmon_and_onset": "none, as they are those of the mean ε", "lowest_plasmon_eV": 15.1, "interband_onset_eV": null, "reflectance_percent": {"450 nm": 65, "550 nm": 70, "633 nm": 75, "650 nm": 75}, "permittivity_at_633_nm": {"ε1": -20, "ε2": 21}, "interband_ε2": {"0.5 eV": 27, "0.75 eV": 41, "1 eV": 55, "1.25 eV": 55, "1.5 eV": 35, "2 eV": 19, "3 eV": 11, "5 eV": 5.4}, "plasmonic_quality_−ε1/ε2_at_633_nm": 0.95, "colour_CIELAB": {"L*": 87, "a*": 2, "b*": 5, "C*": 6}, "sunlight_absorbed_by_an_opaque_piece_percent": 29, "daylight_through_a_10_nm_film_percent": 22, "width_of_hyperbolic_range_eV": 0.0, "absorption_of_a_small_sphere_in_water_um2_per_um3": {"400 to 700 nm": 15, "700 to 1350 nm": 3.0}, "mean_interband_ε2_from_800_to_2500_nm": 45}, "ground_state": {"method": "r²SCAN", "program": "dft", "energy_above_hull_meV_per_atom": 33, "magnetic_order": "none"}, "notes_on_the_results": {"notes": ["The free electrons' plasma energy is 6.10 eV (6.0 across c and 6.3 along c). With the transitions between bands, the lowest plasmon lies at 15.10 eV, where the mean ε₁ rises through zero and ε₂, with the free electrons' part, is 0.72.", "Up to 8 eV, the mean ε₂ of the transitions between bands has a local peak of 54 at 1.1 eV. It is already over 1 at 0.3 eV, the lowest energy that is looked at, so no onset is given. A clear window, in which it stays under 1 just above the plasmon, is looked for only where the plasmon lies under 5 eV.", "At 633 nm, depending on the polarisation, it reflects 74% across c and 78% along c, a contrast of 4 points.", "The absorption of a small sphere of it in water has no strong, clear peak between 0.5 and 5 eV, but rises to 97 μm² per μm³ by 5 eV. The sphere's plasmon needs ε₁ near −3.5 and a small ε₂.", "From 0.75 eV to 0.98 eV, ε₁ is negative for one polarisation and positive for another. But to count as hyperbolic it has to be larger in size than ε₂ in both, and no such range is 0.05 eV wide. Within that stretch it comes nearest at 0.84 eV, where ε is −18 + 50i across c and 13 + 61i along c.", "The remaining notes are on the crystal's structure and ground state.", "The crystal lies 33 meV per atom above another structure of this formula, one from the Materials Project in space group P6_3/mmc."]}, "run_times": {"this_property": ["r²SCAN single point with independent-particle optics (6 atoms, 9×9×9 k-mesh, 75 bands, k·p interpolation between the k-points): 68 s on 4 vCPUs (Intel Xeon)."]}}